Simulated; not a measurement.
{"formula": "RbMgRhCl6", "space_group": "P312", "property": "refractive index and optical absorption", "method": {"name": "r²SCAN+rVV10 by independent particles, moved to HSE06's gap, without excitons, local fields, phonons or spin–orbit coupling", "program": "dft", "known_error": "In our tests on 54 crystals with direct gaps over 1.2 eV, it missed the refractive index measured below the gap by 3% on average, while Abbe numbers were about a quarter too high, and absorption near the edge was often only half the measured."}, "notes": ["If this gap lies between the filled and the empty d levels of Rh, excitations within that shell can absorb light far below it.", "The onsets share the error of HSE06's gap. In our tests on 13 compounds of Ru, Rh or Os without moments, to which it gave under 2.3 eV, HSE06's gap was always wider than the measured one, by 0.35 eV on average.", "Coordinates of k are in the reciprocal axes of the conventional cell.", "The remaining notes are on the crystal's structure and ground state.", "In our tests on compounds of Rh, Ir, Pd, Pt or Au with oxygen or a halogen, the gap in r²SCAN+rVV10 was typically 30 to 50% narrower than HSE06's, which may itself be too wide."], "values": {"refractive_index_at_long_wavelengths": 1.78, "electronic_permittivity": 3.18, "refractive_index_at_589_nm": 1.83, "refractive_index_at_589_nm_by_polarisation": {"across c": 1.85, "along c": 1.8}, "birefringence_at_long_wavelengths": 0.031, "birefringence_at_589_nm": 0.042, "abbe_number": 21, "onset_of_direct_absorption_at_1_per_μm_eV": 3.66, "onset_above_band_gap_eV": 0.02, "onset_of_direct_absorption_at_10_per_μm_eV": 3.73, "direct_absorption_at_589_nm_per_μm": 0, "efficiency_of_an_ideal_solar_cell_0.5_μm_thick_by_direct_absorption_percent": 0.7}, "structure": {"cell": {"a": 6.232, "c": 7.357}, "sites": [["Rb", "1a", 0, 0, 0], ["Mg", "1d", "1/3", "2/3", 0.5], ["Rh", "1f", "2/3", "1/3", 0.5], ["Cl", "6l", 0.3691, 0.0167, 0.3149]], "relaxed_in": "r²SCAN+rVV10", "starting_structure": "a calculated one from the Alexandria database"}, "ground_state": {"method": "r²SCAN+rVV10", "program": "dft", "energy_above_hull_meV_per_atom": 31, "magnetic_order": "none"}, "notes_on_the_results": {"notes": ["Every transition is moved up by 1.34 eV, which makes the least direct gap 3.66 eV, as in HSE06. The band gap in HSE06 is 3.63 eV, and without phonons nothing is absorbed between the two.", "The transition across r²SCAN+rVV10's least direct gap, at a point near k = (0.29, 0.24, 0.22), is forbidden or nearly so: its Kane energy 2|p|²/m is under 0.01 eV. The first transition at that point whose mean Kane energy is 1 eV or more lies 2.96 eV higher. But absorption is strong just above that gap, so the transition across the least direct gap doesn't describe the edge.", "Up to 11 eV, the mean ε₂, smoothed by 0.1 eV, has 5 peaks, of which the lowest in energy and the most prominent are 1.2 at 3.8 eV, 2.4 at 5.0 eV, 5.3 at 5.5 eV and 5.5 at 6.8 eV."]}, "run_times": {"this_property": ["HSE06 single point with band energies (9 atoms, 48 k-points, bands at 4 k-points): 25 s on 16 vCPUs (Intel Xeon).", "r²SCAN+rVV10 single point with independent-particle optics (9 atoms, 81 k-points, 89 bands, k·p interpolation between the k-points): 23 s on 4 vCPUs (Intel Xeon).", "r²SCAN+rVV10 single point with independent-particle optics (9 atoms, 81 k-points, 1 k-point for the optics, 22 empty bands): 15 s on 4 vCPUs (Intel Xeon).", "Together these used 9.2 vCPU-minutes."]}}